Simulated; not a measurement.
{"formula": "GeSbCl", "space_group": "P2/m", "property": "relaxed structure and formation energy", "method": {"name": "r²SCAN+rVV10", "program": "dft", "known_error": "On layered crystals in our tests, it missed measured formation enthalpies by 0.08 eV per atom and volumes by 1.9% on average. Its competing phases and elements may have used any of our builds. Put on one zero, their energies agreed within 0.13 meV per atom in nine of ten, but about one magnetic run in fifty ended in another state."}, "notes": ["A learned potential took the relaxation's first steps, and DFT finished it. No distortion of lower symmetry was looked for, except any that an order of spins or orbitals brings, so the crystal may be unstable against one.", "The values with spin–orbit coupling rest on a further run, with no atom moved. All the others leave it out.", "The hull is built from a list of measured and predicted phases of these elements, in the same method. Most of those were relaxed by a learned potential and then loosely by DFT, which in a few left the potential's cell as it was.", "Our list of phases has no other structure of this formula, so none was compared."], "caution": "Some of these results are doubtful; see the notes after them.", "structure": {"cell": {"a": 6.819, "b": 4.116, "c": 6.415, "beta": 91.61}, "sites": [["Ge", "2m", 0.1786, 0, 0.0132], ["Sb", "2n", 0.3564, 0.5, 0.8339], ["Cl", "2m", 0.227, 0, 0.3555]], "relaxed_in": "r²SCAN+rVV10", "before_relaxation": {"source": "a calculated one from the Alexandria database", "space_group": "P2/m", "cell": {"a": 6.962, "b": 4.191, "c": 7.021, "beta": 93.78}, "sites": [["Ge", "2m", 0.179, 0, 0.0169], ["Sb", "2n", 0.3489, 0.5, 0.85], ["Cl", "2m", 0.2341, 0, 0.3331]]}}, "values": {"formation_energy_eV_per_atom": -0.425, "energy_above_hull_meV_per_atom": 64, "cohesive_energy_eV_per_atom": 3.15, "band_gap_eV": 0.91, "gap_is_direct": false, "least_direct_gap_eV": 0.96, "density_g_per_cm3": 4.24, "volume_Å3_per_atom": 30.0, "magnetic_order": "none", "formation_energy_with_spin_orbit_eV_per_atom": -0.423, "band_gap_with_spin_orbit_eV": 0.83, "least_direct_gap_with_spin_orbit_eV": 0.93, "dimensions_of_bonding": 2, "is_polar": false, "nearest_neighbours_Å": {"Ge–Cl": 2.21, "Ge–Sb": 2.67}, "neighbours": {"Ge": "1 Cl at 2.21 Å, 1 Ge at 2.44 Å and 2 Sb at 2.67 Å", "Sb": "2 Ge at 2.67 Å and 1 Sb at 2.85 Å", "Cl": "1 Ge at 2.21 Å"}, "lowest_mixture_of_other_formulas": [{"formula": "SbCl3", "space_group": "Pnma", "share_of_atoms": 0.444, "formation_energy_eV_per_atom": -1.099, "structure_is_from": "the Materials Project"}, {"formula": "Ge", "share_of_atoms": 0.333}, {"formula": "Sb", "share_of_atoms": 0.222}], "energy_above_that_mixture_meV_per_atom": 64}, "notes_on_the_results": {"notes": ["The strongest bonds, judged by their lengths, form layers, and the shortest contact between those is Cl–Cl at 3.65 Å.", "The formation energy is relative to diamond Ge, rhombohedral Sb and Cl₂ molecules.", "No moments survive from a start with parallel spins.", "The band gap is indirect, from Γ to the zone-boundary point k = (0.5, 0.5, −0.5). The least direct gap lies at the zone-boundary point k = (0.5, 0.5, −0.5). Here k is in the reciprocal axes of the conventional cell.", "At its size, the gap in r²SCAN+rVV10 is typically 20 to 40% too narrow, by our tests, and can be under half the real one."]}, "run_times": {"relaxation_and_ground_state": ["The learned potential PET-MAD, first guess at the structure, which DFT may not use (6 atoms): 12 s on 4 vCPUs (AMD EPYC).", "r²SCAN+rVV10 single point, 2 runs (6 atoms): 9 s (72 k-points) and 11 s (48 k-points, spin-polarised) on 4 vCPUs (Intel Xeon).", "r²SCAN+rVV10 relaxation, 2 runs (6 atoms, 48 k-points): 7 s (2 steps) and 19 s (10 steps) on 4 vCPUs (Intel Xeon).", "r²SCAN+rVV10 relaxation (6 atoms, 216 k-points, 10 steps): 15 s on 16 vCPUs (Intel Xeon).", "r²SCAN+rVV10 single point with band energies (6 atoms, 128 k-points, bands at 221 k-points): 7 s on 16 vCPUs (Intel Xeon).", "r²SCAN+rVV10 single point with band energies, 4 runs (6 atoms, 128 k-points): from 11 s to 12 s (both of those: bands at 10 k-points) on 4 vCPUs (Intel Xeon), summing to 46 s.", "r²SCAN+rVV10+SOC single point with band energies (6 atoms, 72 k-points, bands at 10 k-points): 9 s on 16 vCPUs (Intel Xeon).", "Together these used 15 vCPU-minutes."]}}